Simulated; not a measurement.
{"formula": "LaMg11", "space_group": "I4_1/amd", "property": "optical response and colour of a metal", "method": {"name": "r²SCAN", "program": "dft", "known_error": "In our tests on 21 metals, its reflectance near 633 nm missed the measured one by 4 percentage points in the median, but by 19 to 28 in copper, TiN and AuAl₂, and in an earlier test by 38 in VN."}, "notes": ["The spectrum is that of independent particles, without local fields or spin–orbit coupling. The free electrons' damping isn't calculated, but taken as 0.1 eV. The transitions between bands are smeared by 0.1 eV, and their lifetimes, which would smooth peaks and dips, are left out.", "A reflectance is a flat surface's at normal incidence, and the colour is that of its mirror reflection in daylight. They and ε are means over polarisations. The film is free-standing and has that mean ε, and the sunlight is AM1.5G. The sphere is far smaller than the wavelength, and a value for a range is a mean over photon energy. The dip is the lowest clear local minimum from 390 to 750 nm, and its place is only rough.", "r²SCAN misplaces the f levels of La, so the transitions from or to them are unreliable.", "The lowest plasmon is taken as the first energy at which ε₁ rises through zero with an ε₂ under 2, or under 5 if that zero is sharp. The strongest peak of energy loss can lie far higher. Over 8 eV ε₁ often grazes zero, so the plasmon can be many eV wide, and another zero could have counted. Its energy hasn't been tested against measurement."], "structure": {"origin_choice": 2, "cell": {"a": 12.223, "c": 7.864}, "sites": [["La", "4a", 0, 0.75, 0.125], ["Mg", "4b", 0, 0.25, 0.375], ["Mg", "8d", 0, 0, 0.5], ["Mg", "32i", 0.1223, 0.0455, 0.1773]], "relaxed_in": "r²SCAN", "starting_structure": "a calculated one from the Alexandria database"}, "values": {"unscreened_plasma_energy_of_free_electrons_eV": 3.0, "least_unscreened_plasma_energy_over_polarisations_eV": 2.94, "polarisation_of_plasmon_and_onset": "none, as they are those of the mean ε", "lowest_plasmon_eV": 10.58, "interband_onset_eV": null, "reflectance_percent": {"450 nm": 77, "550 nm": 74, "633 nm": 78, "650 nm": 78}, "permittivity_at_633_nm": {"ε1": -22, "ε2": 19}, "dip_in_reflectance": {"wavelength_nm": 520, "reflectance_percent": 73}, "interband_ε2": {"0.5 eV": 100, "0.75 eV": 80, "1 eV": 85, "1.25 eV": 63, "1.5 eV": 37, "2 eV": 18, "3 eV": 7.0, "5 eV": 1.1}, "plasmonic_quality_−ε1/ε2_at_633_nm": 1.1, "colour_CIELAB": {"L*": 89, "a*": 3, "b*": -2, "C*": 3}, "sunlight_absorbed_by_an_opaque_piece_percent": 24, "daylight_through_a_10_nm_film_percent": 21, "width_of_hyperbolic_range_eV": 0.0, "absorption_of_a_small_sphere_in_water_um2_per_um3": {"400 to 700 nm": 11, "700 to 1350 nm": 2.4}, "mean_interband_ε2_from_800_to_2500_nm": 72}, "ground_state": {"method": "r²SCAN", "program": "dft", "energy_above_hull_meV_per_atom": 26, "magnetic_order": "none"}, "notes_on_the_results": {"notes": ["The free electrons' plasma energy is 3.00 eV (2.9 across c and 3.1 along c). The mean ε₁ first rises through zero at 0.45 eV, but with an ε₂ of 114 that is too damped to count as a plasmon. The lowest zero that is sharp, or has little loss, is the plasmon at 10.58 eV.", "The mean ε₂ of the transitions between bands is already over 1 at 0.3 eV, the lowest energy that is looked at, so no onset is given. A clear window, in which it stays under 1 just above the plasmon, is looked for only where the plasmon lies under 5 eV.", "The absorption of a small sphere of it in water has no strong, clear peak between 0.5 and 5 eV, but rises to 290 μm² per μm³ by 5 eV. The sphere's plasmon needs ε₁ near −3.5 and a small ε₂.", "From 0.41 eV to 0.86 eV, ε₁ is negative for one polarisation and positive for another. But to count as hyperbolic it has to be larger in size than ε₂ in both, and no such range is 0.05 eV wide. Within that stretch it comes nearest at 0.43 eV, where ε is −5.7 + 125i across c and 5.0 + 102i along c."]}, "run_times": {"this_property": ["r²SCAN single point with independent-particle optics (24 atoms, 108 k-points, 54-point k-mesh for the optics, 310 bands, k·p interpolation between the k-points): 1.7 min on 16 vCPUs (Intel Xeon)."]}}